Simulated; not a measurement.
{"step": "Mo(N(CH3)2)3* → Mo(N(CH3)2)2* + N(CH3)2*", "face": "tetragonal MoSi₂(112)", "about": "Part of a network of reactions for the thermal atomic layer deposition of MoSi2 on itself. The slab was cut from the crystal at rev-vdW-DF2's lattice (a = 3.215, c = 7.867 Å), and is 8.3 Å thick, with its lowest 57% of atoms held and Si outermost. In rev-vdW-DF2 it had the lowest surface energy of 19 endings of 9 low-index faces that aren't polar, each in its smallest cell, at chemical potentials midway between those of the film's equilibria with its two neighbouring solids. In rev-vdW-DF2's tests of this slab with Cl, CO and an adatom, a finer k-mesh than the energies' moved an energy of adsorption by up to 0.02 eV (1.8%), a wider cell (where the site was the same) by 0.03 eV (2.3%), and more held layers by 0.09 eV (7.4%), where the percentages are of those energies' mean size. Its outer atoms shift off their symmetric places, in patterns that lie within 0.02 eV a cell of one another. The film is taken to be this form of the crystal, though it may grow in another, or be amorphous.", "method": "Plane-wave PAW DFT in our DFT code. rev-vdW-DF2 made the structures and vibrations, from starts that learned potentials proposed, and r²SCAN+rVV10, optB88-vdW and RPBE are single points on those structures. optB88-vdW is close kin to rev-vdW-DF2, so their agreement shows little, and RPBE has no dispersion, so it binds large fragments too weakly. A star marks what is adsorbed. Each fragment is alone in its cell on a clean face, where a film that grows is crowded and rough. Energies are electronic, with no zero-point energy unless they say so. The slab is Mo32Si80, with its lowest 64 atoms held, in a cell of 1.65 nm² by 25 Å, with a dipole correction. Its k-mesh is 2×2 shifted for structures and 2×2 shifted for energies, which are extrapolated from a Gaussian smearing of 0.2 eV. Each energy had a search for lower electronic states. rev-vdW-DF2's also tested for a magnet, and the other methods have spin only where it found one. Wavenumbers are with the slab held still, so by the reduced mass the stretch of a bond to one of its atoms is too low, by up to about half where that atom is much the lighter. Reactants and products are each at their lowest found, and apart, from runs that aren't among those timed here. Atoms count as bonded within 1.22 times the sum of their covalent radii plus 0.1 Å, and hollows of different stacking aren't told apart.", "search": "The learned potential PET-MAD began 18 scans and 40 guesses with the bonds half made, and refined the lowest, which it also tried at 24 other places. Another learned potential climbed from 32 copies of the lowest tops. DFT tried 3 of the lowest paths, and a lower one may exist. Moves between sites and conformers are taken to be faster than the step. One calculator jumped between all these structures, which is the likely cause of any warning on its trajectory's energy.", "known_errors": ["Against 15 barriers of small molecules on Ru, Rh, Ir and NiAl, derived from measurements (three are those of functionals that match molecular beams, one of them RPBE), the mean absolute error was 0.41 eV (46% of the mean size) in rev-vdW-DF2, 0.50 (55%) in r²SCAN+rVV10, 0.35 (39%) in optB88-vdW and 0.16 (18%) in RPBE. On average rev-vdW-DF2 put the 7 from the gas 0.56 eV (77%) too low, the 5 splittings on the surface 0.29 eV (31%) too low and the 3 recombinations 0.28 eV (22%) too high. In rev-vdW-DF2, 29 differences between them of over 0.2 eV (0.87 on average) were 58% off, and 86% had the right sign. So rev-vdW-DF2 missed our pass mark (0.2 eV and 25%, with differences under 50% off and 85% right in sign). RPBE met it. Trends between faces are barely tested. No measured case had a halogen, a precursor or a large ligand, or was on Mo or a silicide.", "In all 26 whole reactions that were checked against tabulated enthalpies (of metal halides, carbonyls and RuO₄), all four methods put the way from the gaseous precursor to the film too far uphill, by a mean 1.6 to 1.9 eV a molecule (47% to 57% of the mean size). Their spread doesn't show this error, and how it's shared among the steps is unknown.", "A random 162 steps were searched again on PET-MAD alone, about three times as hard and from another seed. In rev-vdW-DF2 its top was over 0.1 eV lower (about 14% of a typical barrier) in 24, and that much higher in 11. Only 10 of the lower ones were converged saddles that lead to the products, and those were at most 0.5 eV lower.", "As a test of the program alone, VASP made r²SCAN+rVV10 single points on the same structures for 1099 steps of smaller fragments without spin. Its barriers differed from our DFT code's by a mean 0.004 eV (0.6% of their mean size), and by at most 0.03."], "outcome": "The top is a saddle that was converged on DFT's forces, with a negative curvature along its mode. DFT relaxations from its two sides gave the structures before and after it. Those could stop at 0.05 eV/Å, so either may be a shelf and no true minimum.", "reaction_energy_eV": {"rev-vdW-DF2": -1.0, "r²SCAN+rVV10": -1.06, "optB88-vdW": -0.99, "RPBE": -1.45, "range": "0.46 eV, 41% of their mean size (0.07 eV without RPBE)", "signs": "agree"}, "in_rev-vdW-DF2": {"apart": {"Mo(N(CH3)2)3*": "Mo to 2 Mo and 5 Si; N to 1 Si (×3)", "Mo(N(CH3)2)2*": "Mo to 2 Mo and 5 Si; N to 1 Si (×2)", "N(CH3)2*": "N to 1 Si"}, "along_the_path": {"before": {"eV_against_the_top_on_the_structures_mesh": -0.66, "parting_Mo1–N15_Å": 2.49, "bonded": "Mo to 2 Mo and 5 Si; N to 1 Si (×3)"}, "top": {"eV_against_the_top_on_the_structures_mesh": 0.0, "parting_Mo1–N15_Å": 3.88, "bonded": "Mo to 2 Mo and 5 Si; N to 1 Si (×2); N to 2 Si"}, "after": {"eV_against_the_top_on_the_structures_mesh": -0.05, "parting_Mo1–N15_Å": 4.08, "bonded": "Mo to 2 Mo and 5 Si; N to 1 Si (×2); N to 2 Si"}}, "at_the_top": {"bonds_to_the_slab_Å": {"Mo1–Si(s)": [2.4, 2.49, 2.51, 2.54, 2.56], "Mo1–Mo(s)": [3.16, 3.25], "N6–Si(s)": [1.85], "N15–Si(s)": [1.89, 2.34], "N24–Si(s)": [1.89]}, "own_bonds_Å": {"Mo1–N6": 2.32, "C2–N6": 1.47, "N6–C7": 1.47, "C11–N15": 1.47, "N15–C16": 1.46, "Mo1–N24": 2.32, "C20–N24": 1.47, "N24–C25": 1.47}, "bader_charge_e": -1.7, "bader_charges_e": {"Mo1": 0.36, "C2": 0.31, "N6": -1.35, "C7": 0.3, "C11": 0.3, "N15": -1.34, "C16": 0.31, "C20": 0.32, "N24": -1.33, "C25": 0.31}, "work_function_eV": {"clean": 4.59, "with_it": 3.59}, "d_band_centre_of_the_bonded_atoms_when_clean_eV": -0.28, "largest_move_of_a_slab_atom_Å": 0.85, "wavenumbers_cm-1": "44i 88 95 103 114 117 118 141 174 189 198 203 212 222 235 249 253 264 272 278 282 285 298 314 322 379 407 478 484 500 885 903 911 1020 1022 1024 1062 1072 1074 1111 1114 1120 1125 1128 1132 1204 1204 1209 1375 1378 1382 1396 1402 1407 1412 1414 1421 1425 1426 1432 1435 1437 1442 1448 1450 1456 2870 2881 2887 2888 2892 2894 2913 2938 2939 2942 2943 2959 2990 2998 2999 3002 3009 3037", "structure_Å": "Mo1 0.00 0.00 0.78; C2 2.08 -1.89 2.65; H3 3.15 -2.08 2.86; H4 1.69 -2.73 2.06; H5 1.55 -1.84 3.62; N6 1.93 -0.63 1.91; C7 2.50 0.48 2.69; H8 3.56 0.27 2.95; H9 1.93 0.61 3.63; H10 2.47 1.42 2.12; C11 -0.45 4.04 2.46; H12 -0.82 4.98 2.91; H13 0.47 4.25 1.91; H14 -0.24 3.33 3.27; N15 -1.47 3.51 1.54; C16 -2.73 3.29 2.26; H17 -3.14 4.27 2.58; H18 -3.46 2.81 1.60; H19 -2.58 2.67 3.16; C20 -1.24 -2.32 2.85; H21 -0.57 -2.98 2.30; H22 -0.75 -2.03 3.80; H23 -2.16 -2.88 3.10; N24 -1.56 -1.12 2.07; C25 -2.43 -0.24 2.86; H26 -2.80 0.58 2.24; H27 -1.87 0.18 3.72; H28 -3.30 -0.80 3.26; Si(s) -0.10 0.01 -1.72; Mo(s) 0.76 -2.39 -1.15; Mo(s) -2.52 0.79 -1.12; Si(s) -1.92 -1.34 0.23; Si(s) 1.53 1.62 -0.48; Si(s) 2.28 -0.74 0.10; Si(s) -0.88 2.31 0.21; Si(s) -1.62 4.84 -0.39"}}, "notes": ["Whatever has over nine atoms other than H is in a wider cell than the rest. Each energy is taken against its own cell's clean slab."], "notes_on_the_results": {"doubts": ["The top moves an atom of the slab by 0.85 Å, so it doesn't simply lie on the face as that was cut."]}, "run_times": ["a search for a fragment's poses with the learned potential PET-MAD (140 atoms): 1,574 s on 16 vCPUs (AMD EPYC).", "a search for a step's saddles with the learned potential PET-MAD (140 atoms): 2,641 s on 16 vCPUs (AMD EPYC).", "rev-vdW-DF2 search for a saddle and its ends in our DFT code, with the learned potential PET-MAD choosing the steps, 2 runs (140 atoms): 1,948 to 5,319 s each on 16 vCPUs (AMD EPYC).", "rev-vdW-DF2 relaxation of a slab in our DFT code (112 atoms): 64 s on 16 vCPUs (AMD EPYC).", "rev-vdW-DF2 single point on a slab in our DFT code, with a search for lower electronic states, 3 runs (112 to 140 atoms): 43 to 317 s each on 16 vCPUs (AMD EPYC).", "r²SCAN+rVV10 single point on a slab in our DFT code, with a search for lower electronic states, 2 runs (112 to 140 atoms): 109 to 154 s each on 16 vCPUs (AMD EPYC).", "optB88-vdW single point on a slab in our DFT code, with a search for lower electronic states, 2 runs (112 to 140 atoms): 40 to 63 s each on 16 vCPUs (AMD EPYC).", "RPBE single point on a slab in our DFT code, with a search for lower electronic states, 2 runs (112 to 140 atoms): 31 to 45 s each on 16 vCPUs (AMD EPYC).", "searches for saddles and their ends with a learned potential, and not DFT (140 atoms): 38 s on one shared H100.", "rev-vdW-DF2 force constants of an adsorbate by finite differences in our DFT code, 5 runs (140 atoms): 829 to 1,245 s each on 16 vCPUs (AMD EPYC)."]}